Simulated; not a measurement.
{"formula": "LaNiAg2", "space_group": "Cmcm", "property": "electric field gradients and quadrupole couplings", "method": {"name": "r²SCAN", "program": "our DFT code", "known_error": "In our tests on 74 crystals, 83 quadrupole couplings of various elements lay typically 10% from the measured ones, and within 25% four times in five, though small ones can be far off."}, "notes": ["The gradients are for atoms at rest. Vzz is the tensor's principal value of largest size. A coupling is the size of eQVzz/h, for the isotope's tabulated quadrupole moment Q (Stone, IAEA, INDC(NDS)-0833, 2021).", "The gradient at Ni is less sure than the known error says. In our repeats of gradients over 0.3 × 10²¹ V/m² that passed our other checks, our DFT code's and VASP's sizes differed by over a quarter at 17 of 48 sites of Ni and 12 of 44 of Ir, against 4% of all others."], "caution": "Some of these results are doubtful; see the notes after them.", "structure": {"cell": {"a": 4.286, "b": 9.708, "c": 7.695}, "sites": [["La", "4c", 0, 0.062, 0.25], ["Ni", "4c", 0, 0.7841, 0.25], ["Ag", "8f", 0, 0.3502, 0.0552]], "relaxed_in": "r²SCAN", "starting_structure": "a calculated one from the Alexandria database"}, "values": {"sites": {"La": {"Vzz_1e21_V_per_m2": 4.64, "asymmetry": 0.59, "Vzz_axis": "along c", "isotope": "139La", "quadrupole_coupling_size_MHz": 23.1, "highest_NQR_line_MHz": 4.77}, "Ni": {"Vzz_1e21_V_per_m2": 8.05, "asymmetry": 0.01, "isotope": "61Ni", "quadrupole_coupling_size_MHz": 31.5, "highest_NQR_line_MHz": 15.8}, "Ag": {"Vzz_1e21_V_per_m2": 3.56, "asymmetry": 0.77}}}, "ground_state": {"method": "r²SCAN", "program": "our DFT code", "energy_above_hull_meV_per_atom": 55, "magnetic_order": "none"}, "notes_on_the_results": {"notes": ["At Ni and Ag, a coarser mesh of k-points may change the gradient by up to a quarter, or by 0.04 × 10²¹ V/m² where it is small."]}, "run_times": {"this_property": ["Our DFT code, r²SCAN single point with electric field gradients, 2 runs (8 atoms): 19 s (1,344 k-points) and 30 s (2,700 k-points) on 16 vCPUs (AMD EPYC)."]}}